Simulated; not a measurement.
{"material": "I4/mcm CoSn₂(101) on Pm-3n W(100)", "family": "joints between two conductors", "design": {"substrate": "W Pm-3n", "film": "CoSn2", "fit": 1}, "method": "One abrupt interface between two stoichiometric slabs in vacuum, at 0 K, with the film strained to the substrate. Indices are on the axes of each space group's standard setting. Each crystal was relaxed beforehand in r²SCAN+rVV10 in VASP. The learned potential PET-MAD ranked its faces and endings, and with D3 chose the arrangement, and but for magnetic metals and some other magnets set the film's thinning and inner displacements and each slab's far face, which DFT holds as they are. r²SCAN+rVV10 in our DFT code (PAW, 480 eV, dipole correction) relaxed up to 6 Å on each side of the interface, and the same atoms of each slab alone, for up to three pairs of endings. The values are those of the pair with the highest work of separation less the cost of its two cuts, which is the potential's less what the bare slabs gain in DFT.", "check_against_measurements": {"summary": "The works were compared with published values for 30 pairs. The 6 pairs of solid elements, whose values rest on estimated surface energies, were 0.27 J/m² off (root mean square), but the 24 of a metal on a carbide, nitride or boride, mostly measured as liquid drops and then raised by 28% (the median by which the solid metals' calculated surface energies exceed their liquids' measured surface tensions), were 1.3 J/m² too high on average, and their differences hardly beat predicting none (1.15 against 1.26 J/m²). The work functions of 41 faces, nearly all of elements, were 0.31 eV off, and 0.11 eV too low on average. Works between other compounds, and the distance, are unchecked. About a fifth of the library was added after this comparison: most of its magnets, ordered alloys and semimetals, every crystal of over 24 atoms, and those with Pr, Nd or a noble gas.", "properties": {"work of separation": {"bar": "missed, with an error in a change of 1.18 J/m², against a bar of 0.45 and 1.44 for predicting no change", "least_change_taken_as_resolved": "1.45 J/m²"}, "contact potential": {"bar": "missed, with an error in a change of 0.41 eV, against a bar of 0.30 and 0.82 for predicting no change", "least_change_taken_as_resolved": "0.45 eV"}}}, "warnings": ["Nothing tests how far the two crystals would react in time, or whether this interface could be grown. Other faces, endings or oxygen contents can give very different values."], "substrate": {"formula": "W", "space_group": "Pm-3n", "lattice_lengths_A": [5.037, 5.037, 5.037], "face": "(100)", "cells_in_the_ending": 1, "outer_planes_before_relaxing": "W₃, W at 1.3 Å, W₃ at 2.5 Å", "bare_work_function_eV": 5.12}, "film": {"formula": "CoSn2", "space_group": "I4/mcm", "lattice_lengths_A": [6.29, 6.29, 5.416], "face": "(101)", "cells_in_the_ending": 1, "outer_planes_before_relaxing": "Sn, Co at 0.3 Å, Sn at 0.7 Å, Sn at 2.1 Å", "on_the_relaxed_bare_face": "each element's outermost atom lies at a depth of 0.0 Å for Sn and 0.6 Å for Co", "note": "The lattice lengths are the unstrained crystal's, and the bare levels the strained film's.", "bare_work_function_eV": 4.37}, "fit": "4 cells of CoSn₂(101) on 4 of W(100), with [1-1-1] along [010], in 101.5 Å² and 152 atoms; the film is strained by +0.8% and −3.5% in the plane and +1.9% along its normal", "values": {"work_of_separation_J_per_m2": 3.42, "shortest_distance_across_A": 2.51, "contact_potential_eV": -0.75}, "standard_errors": {"work_of_separation_J_per_m2": 0.06, "contact_potential_eV": 0.35, "shortest_distance_across_A": 0.04}, "definitions": {"work_of_separation_J_per_m2": "The energy to part the interface into two relaxed slabs, with the film still strained.", "shortest_distance_across_A": "The shortest distance between an atom of the substrate and one of the film.", "contact_potential_eV": "The film's work function less the substrate's, on the bare faces that join.", "standard_errors": "Rough allowances for tied endings, a field in a slab, charge in r²SCAN's bands or a semimetal's gap on the k-mesh. They aren't statistical, and leave out the method's own error."}, "search": ["the learned potential PET-MAD, with D3's dispersion, relaxed 32 placings of 2 pairs of endings, and has a work of separation of 3.55 J/m² for this one", "W ends, before relaxing and in one cell of its face, in W₃, W at 1.3 Å, W₃ at 2.5 Å", "CoSn₂ ends, before relaxing and in one cell of its face, in Sn, Co at 0.3 Å, Sn at 0.7 Å, Sn at 2.1 Å"], "other_endings": ["in the same DFT with W ending in W, W₃ at 1.3 Å, W at 2.5 Å, which ranks 0.11 J/m² behind: contact potential −0.05 eV and work of separation 3.29 J/m², with a bare work function of 4.43 eV for W and Co–W nearest across (its joined cell's furthest atom, of Co, moved 1.62 Å; less sure, for a rearranged joined cell)", "another pair of endings ties with the first, in this ranking or in the potential's alone, so its values could have come first"], "bonding": "shortest distance across 2.51 Å (Co–W, the film's atom first); contacts within 1.17 times their covalent radii and 0.7 Å of both atoms' shortest: Co–W 11.8 per nm² at 2.51–3.09 Å, Sn–W 29.6 per nm² at 2.71–3.35 Å", "structure": {"cell_A": [[5.037, 0.0, 0.0], [0.0, 20.148, 0.0], [0.0, 0.0, 38.4]], "symbols": "W W W W W W W W W W W W W W W W W W W W W W W W W W W W W W W W W W W W W W W W W W W W W W W W W W W W W W W W W W W W W W W W W W W W W W W W W W W W W W W W Sn Co Sn Sn Co Sn Sn Co Sn Sn Co Sn Sn Co Sn Sn Co Sn Sn Co Sn Sn Co Sn Sn Co Sn Sn Co Sn Sn Co Sn Sn Co Sn Sn Co Sn Sn Co Sn Sn Co Sn Sn Co Sn Sn Co Sn Sn Co Sn Sn Co Sn Sn Co Sn Sn Co Sn Sn Co Sn Sn Co Sn Sn Co Sn", "substrate_atoms": 80, "positions_from_the_learned_potential_A": [[5.03, 2.52, 7.19], [0.0, 20.15, 8.15], [2.52, 1.25, 8.39], [2.52, 3.79, 8.39], [5.04, 2.52, 9.57], [2.52, 2.52, 10.84], [1.25, 20.15, 10.82], [3.79, 20.15, 10.82], [0.0, 2.52, 12.1], [0.0, 0.0, 13.34], [2.52, 1.26, 13.34], [2.52, 3.78, 13.34], [0.03, 2.53, 14.65], [2.6, 2.53, 15.81], [1.3, 0.01, 15.83], [3.85, 0.01, 15.8], [0.19, 2.52, 17.28], [0.26, 20.13, 18.37], [2.82, 1.23, 18.15], [2.69, 3.82, 18.19], [5.03, 7.55, 7.19], [0.0, 5.04, 8.15], [2.52, 6.29, 8.39], [2.52, 8.82, 8.39], [5.04, 7.55, 9.57], [2.52, 7.56, 10.84], [1.25, 5.04, 10.82], [3.79, 5.04, 10.82], [0.0, 7.55, 12.1], [0.0, 5.04, 13.34], [2.52, 6.3, 13.34], [2.52, 8.81, 13.34], [5.03, 7.56, 14.64], [2.5, 7.57, 15.82], [1.28, 5.05, 15.83], [3.82, 5.04, 15.85], [4.98, 7.55, 17.22], [0.1, 4.95, 18.45], [2.51, 6.32, 18.21], [2.42, 8.84, 18.27], [5.03, 12.59, 7.19], [0.0, 10.07, 8.15], [2.52, 11.32, 8.39], [2.52, 13.86, 8.39], [5.04, 12.59, 9.57], [2.52, 12.59, 10.84], [1.25, 10.07, 10.82], [3.79, 10.07, 10.82], [0.0, 12.59, 12.1], [0.0, 10.07, 13.34], [2.52, 11.33, 13.34], [2.52, 13.85, 13.34], [5.02, 12.58, 14.64], [2.46, 12.6, 15.83], [1.21, 10.08, 15.85], [3.75, 10.07, 15.87], [4.93, 12.6, 17.2], [4.89, 10.01, 18.47], [2.39, 11.35, 18.21], [2.35, 13.84, 18.32], [5.03, 17.63, 7.19], [0.0, 15.11, 8.15], [2.52, 16.36, 8.39], [2.52, 18.9, 8.39], [5.04, 17.63, 9.57], [2.52, 17.63, 10.84], [1.25, 15.11, 10.82], [3.79, 15.11, 10.82], [0.0, 17.63, 12.1], [0.0, 15.11, 13.34], [2.52, 16.37, 13.34], [2.52, 18.89, 13.34], [5.04, 17.63, 14.65], [2.5, 17.64, 15.79], [1.2, 15.1, 15.81], [3.74, 15.11, 15.84], [4.98, 17.66, 17.28], [4.79, 15.15, 18.37], [2.34, 16.32, 18.09], [2.6, 18.9, 18.16], [3.47, 17.91, 31.21], [0.95, 17.65, 30.64], [2.0, 15.17, 30.71], [4.58, 15.92, 29.18], [0.8, 13.64, 28.69], [2.07, 18.04, 28.4], [2.02, 15.4, 27.08], [4.52, 14.74, 26.68], [4.54, 17.4, 26.38], [1.96, 18.2, 24.93], [3.24, 15.78, 24.67], [0.76, 15.11, 24.29], [4.45, 17.52, 23.08], [1.96, 16.92, 22.57], [3.38, 14.49, 22.3], [1.05, 15.28, 20.8], [1.11, 17.74, 19.92], [3.67, 17.26, 20.3], [4.73, 12.87, 31.21], [2.21, 12.61, 30.64], [3.26, 10.13, 30.71], [0.81, 10.88, 29.18], [2.06, 8.6, 28.69], [3.33, 13.0, 28.4], [3.28, 10.37, 27.08], [0.75, 9.7, 26.68], [0.76, 12.37, 26.38], [3.23, 13.09, 25.0], [4.52, 10.76, 24.64], [1.98, 10.07, 24.31], [0.69, 12.48, 22.92], [3.2, 11.8, 22.67], [4.45, 9.53, 22.17], [1.9, 10.26, 20.77], [1.96, 12.86, 20.66], [4.47, 12.51, 19.99], [0.95, 7.83, 31.21], [3.47, 7.57, 30.64], [4.52, 5.1, 30.71], [2.07, 5.84, 29.18], [3.32, 3.57, 28.69], [4.59, 7.97, 28.4], [4.53, 5.33, 27.08], [2.0, 4.67, 26.68], [2.02, 7.33, 26.38], [4.48, 8.08, 24.95], [0.68, 5.74, 24.63], [3.19, 5.07, 24.28], [1.9, 7.48, 22.89], [4.44, 6.84, 22.56], [0.57, 4.52, 22.18], [3.07, 5.27, 20.75], [3.08, 7.93, 20.56], [0.48, 7.37, 20.03], [2.21, 2.8, 31.21], [4.73, 2.54, 30.64], [0.74, 0.06, 30.71], [3.32, 0.81, 29.18], [4.58, 18.68, 28.69], [0.82, 2.93, 28.4], [0.76, 0.29, 27.08], [3.26, 19.78, 26.68], [3.28, 2.29, 26.38], [0.67, 3.06, 24.95], [1.9, 0.74, 24.61], [4.42, 0.08, 24.25], [3.03, 2.46, 22.84], [0.5, 1.81, 22.53], [1.62, 19.5, 21.96], [3.97, 0.31, 20.75], [3.91, 2.89, 20.31], [1.27, 2.3, 20.11]], "relaxed_positions_A": [[5.03, 2.52, 7.19], [0.0, 20.15, 8.15], [2.52, 1.25, 8.39], [2.52, 3.79, 8.39], [5.04, 2.52, 9.57], [2.52, 2.52, 10.84], [1.25, 20.15, 10.82], [3.79, 20.15, 10.82], [0.0, 2.52, 12.1], [0.0, 0.0, 13.34], [2.52, 1.26, 13.34], [2.52, 3.78, 13.34], [0.03, 2.52, 14.66], [2.57, 2.52, 15.81], [1.27, 0.01, 15.82], [3.8, -0.01, 15.81], [0.1, 2.51, 17.28], [0.11, 20.15, 18.39], [2.66, 1.21, 18.13], [2.6, 3.79, 18.19], [5.03, 7.55, 7.19], [0.0, 5.04, 8.15], [2.52, 6.29, 8.39], [2.52, 8.82, 8.39], [5.04, 7.55, 9.57], [2.52, 7.56, 10.84], [1.25, 5.04, 10.82], [3.79, 5.04, 10.82], [0.0, 7.55, 12.1], [0.0, 5.04, 13.34], [2.52, 6.3, 13.34], [2.52, 8.81, 13.34], [5.04, 7.56, 14.66], [2.51, 7.56, 15.84], [1.27, 5.03, 15.84], [3.81, 5.04, 15.84], [5.02, 7.55, 17.24], [0.06, 4.95, 18.42], [2.52, 6.29, 18.23], [2.47, 8.82, 18.29], [5.03, 12.59, 7.19], [0.0, 10.07, 8.15], [2.52, 11.32, 8.39], [2.52, 13.86, 8.39], [5.04, 12.59, 9.57], [2.52, 12.59, 10.84], [1.25, 10.07, 10.82], [3.79, 10.07, 10.82], [0.0, 12.59, 12.1], [0.0, 10.07, 13.34], [2.52, 11.33, 13.34], [2.52, 13.85, 13.34], [5.01, 12.59, 14.66], [2.47, 12.6, 15.84], [1.23, 10.07, 15.86], [3.76, 10.07, 15.87], [4.96, 12.62, 17.21], [4.96, 10.01, 18.47], [2.43, 11.35, 18.22], [2.37, 13.85, 18.33], [5.03, 17.63, 7.19], [0.0, 15.11, 8.15], [2.52, 16.36, 8.39], [2.52, 18.9, 8.39], [5.04, 17.63, 9.57], [2.52, 17.63, 10.84], [1.25, 15.11, 10.82], [3.79, 15.11, 10.82], [0.0, 17.63, 12.1], [0.0, 15.11, 13.34], [2.52, 16.37, 13.34], [2.52, 18.89, 13.34], [5.02, 17.63, 14.67], [2.48, 17.64, 15.81], [1.2, 15.11, 15.83], [3.73, 15.11, 15.84], [4.96, 17.66, 17.3], [4.83, 15.14, 18.39], [2.36, 16.34, 18.13], [2.51, 18.89, 18.19], [3.61, 17.94, 31.31], [1.09, 17.68, 30.73], [2.14, 15.2, 30.8], [4.72, 15.95, 29.27], [0.94, 13.67, 28.78], [2.21, 18.07, 28.49], [2.16, 15.43, 27.17], [4.66, 14.77, 26.77], [4.68, 17.43, 26.47], [2.1, 18.2, 25.02], [3.36, 15.8, 24.77], [0.87, 15.12, 24.37], [4.58, 17.51, 23.13], [2.08, 16.9, 22.62], [3.44, 14.53, 22.32], [1.06, 15.3, 20.85], [1.14, 17.84, 20.03], [3.7, 17.27, 20.32], [4.87, 12.9, 31.31], [2.35, 12.64, 30.73], [3.4, 10.16, 30.8], [0.95, 10.91, 29.27], [2.2, 8.63, 28.78], [3.47, 13.03, 28.49], [3.42, 10.4, 27.17], [0.88, 9.73, 26.77], [0.9, 12.4, 26.47], [3.36, 13.11, 25.04], [4.62, 10.78, 24.7], [2.1, 10.1, 24.37], [0.79, 12.47, 22.96], [3.31, 11.85, 22.64], [4.54, 9.53, 22.2], [1.97, 10.25, 20.81], [1.94, 12.84, 20.64], [4.44, 12.45, 20.03], [1.09, 7.86, 31.31], [3.61, 7.6, 30.73], [4.66, 5.13, 30.8], [2.21, 5.87, 29.27], [3.46, 3.6, 28.78], [4.73, 8.0, 28.49], [4.67, 5.36, 27.17], [2.14, 4.69, 26.77], [2.16, 7.36, 26.47], [4.62, 8.11, 25.01], [0.82, 5.76, 24.75], [3.34, 5.09, 24.36], [2.05, 7.5, 22.91], [4.58, 6.83, 22.6], [0.79, 4.57, 22.36], [3.28, 5.21, 20.79], [3.19, 7.91, 20.52], [0.59, 7.32, 20.08], [2.35, 2.83, 31.31], [4.87, 2.57, 30.73], [0.88, 0.09, 30.8], [3.46, 0.83, 29.27], [4.72, 18.71, 28.78], [0.95, 2.96, 28.49], [0.9, 0.32, 27.17], [3.4, 19.81, 26.77], [3.42, 2.32, 26.47], [0.81, 3.07, 25.04], [2.04, 0.72, 24.71], [4.55, 0.1, 24.36], [3.17, 2.45, 22.87], [0.64, 1.82, 22.61], [1.8, 19.52, 22.17], [4.17, 0.24, 20.91], [3.83, 2.69, 20.07], [1.24, 2.35, 20.18]], "largest_force_eV_per_A": 0.057}, "run_times": ["structure search with the learned potential PET-MAD and D3 (152 atoms): 233 s on 16 vCPUs (AMD EPYC).", "r²SCAN+rVV10 relaxation of a slab in our DFT code, 5 runs (72 to 152 atoms): 180 to 1,457 s each on 16 vCPUs (Intel Xeon).", "r²SCAN+rVV10 single point of a slab in our DFT code, 2 runs (152 atoms): 228 to 251 s each on 60 vCPUs (Intel Xeon).", "r²SCAN+rVV10 single point of a slab in our DFT code, 3 runs (72 to 80 atoms): 43 to 94 s each on 16 vCPUs (AMD EPYC)."]}